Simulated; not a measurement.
{"formula": "As3P", "space_group": "Pmm2", "property": "optical response and colour of a metal", "method": {"name": "r²SCAN", "program": "dft", "known_error": "In our tests on 21 metals, its reflectance near 633 nm missed the measured one by 4 percentage points in the median, but by 19 to 28 in copper, TiN and AuAl₂, and in an earlier test by 38 in VN."}, "notes": ["The spectrum is that of independent particles, without local fields or spin–orbit coupling. The free electrons' damping isn't calculated, but taken as 0.1 eV. The transitions between bands are smeared by 0.1 eV, and their lifetimes, which would smooth peaks and dips, are left out.", "The lowest plasmon is taken as the first energy at which ε₁ rises through zero with an ε₂ under 2, or under 5 if that zero is sharp. The strongest peak of energy loss can lie far higher. Over 8 eV ε₁ often grazes zero, so the plasmon can be many eV wide, and another zero could have counted. Its energy hasn't been tested against measurement."], "structure": {"cell": {"a": 3.592, "b": 5.419, "c": 4.285}, "sites": [["As", "1a", 0, 0, 0], ["As", "1b", 0, 0.5, 0.1323], ["As", "1c", 0.5, 0, 0.611], ["P", "1d", 0.5, 0.5, 0.4958]], "relaxed_in": "r²SCAN", "starting_structure": "a calculated one from the Alexandria database"}, "values": {"unscreened_plasma_energy_of_free_electrons_eV": 2.38, "least_unscreened_plasma_energy_over_polarisations_eV": 1.52, "polarisation_of_plasmon_and_onset": "along b", "lowest_plasmon_eV": 18.97, "interband_onset_eV": null, "reflectance_percent": {"450 nm": 59, "550 nm": 57, "633 nm": 56, "650 nm": 56}, "permittivity_at_633_nm": {"ε1": 4.6, "ε2": 23}, "interband_ε2": {"0.5 eV": 71, "0.75 eV": 48, "1 eV": 36, "1.25 eV": 30, "1.5 eV": 26, "2 eV": 22, "3 eV": 20, "5 eV": 10}, "colour_CIELAB": {"L*": 80, "a*": -1, "b*": -2, "C*": 2}, "sunlight_absorbed_by_an_opaque_piece_percent": 44, "daylight_through_a_10_nm_film_percent": 16, "width_of_hyperbolic_range_eV": 0.44, "absorption_of_a_small_sphere_in_water_um2_per_um3": {"400 to 700 nm": 6.3, "700 to 1350 nm": 2.4}, "mean_interband_ε2_from_800_to_2500_nm": 39}, "ground_state": {"method": "r²SCAN", "program": "dft", "energy_above_hull_meV_per_atom": null, "magnetic_order": "none"}, "notes_on_the_results": {"notes": ["A reflectance is a flat surface's at normal incidence, and the colour is that of its mirror reflection in daylight. They and ε are means over polarisations. The film is free-standing, and the sunlight is AM1.5G. The sphere is far smaller than the wavelength, and a value for a range is a mean over photon energy.", "The crystal is so anisotropic that the film is calculated from the whole tensor of ε, and not from its mean. The film's value is the daylight that passes through flat grains which are much wider than the wavelength, averaged over all their orientations, for unpolarised light that falls face on. A single crystal 10 nm thick would pass 13 to 23%, depending on its orientation. A film whose grains are far smaller than its thickness would pass 16%, by Bruggeman's effective medium. We haven't tested either model of the grains against a measured film, and grains of a size between them can give a value outside both.", "The free electrons' plasma energy is 2.38 eV (1.6 along a, 3.5 along b and 1.5 along c). The plasmon is given for light polarised along b, where the crystal conducts best. That polarisation's ε₁ first rises through zero at 0.18 eV, but with an ε₂ of 303 that is too damped to count as a plasmon. The lowest zero that is sharp, or has little loss, is the plasmon at 18.97 eV.", "Up to 8 eV, the mean ε₂ of the transitions between bands has a local peak of 26 at 3.4 eV. For light polarised along b, the ε₂ of the transitions between bands is already over 1 at 0.3 eV, the lowest energy that is looked at, so no onset is given. A clear window, in which it stays under 1 just above the plasmon, is looked for only where the plasmon lies under 5 eV.", "At 633 nm, by axis, ε is 25 + 13i along a, −26 + 43i along b and 15 + 14i along c. Depending on the polarisation, it reflects 48% along a, 76% along b and 44% along c, a contrast of 32 points.", "The absorption of a small sphere of it in water has no strong, clear peak between 0.5 and 5 eV, but rises to 63 μm² per μm³ by 5 eV. The sphere's plasmon needs ε₁ near −3.5 and a small ε₂.", "From 2.45 eV to 2.89 eV the crystal is hyperbolic: ε₁ is negative for one polarisation and positive for another, and in both larger in size than ε₂. The loss matters least at 2.64 eV, where ε is 17 + 25i along a, −21 + 18i along b and 17 + 15i along c. Its lower end is set by the negative ε₁, and just beyond it ε is −25 + 25i along b. Its upper end is set by the positive ε₁, and just beyond it ε is 18 + 18i along c."]}, "run_times": {"this_property": ["r²SCAN single point with independent-particle optics (4 atoms, 720 k-points, 360-point k-mesh for the optics, 52 bands, k·p interpolation between the k-points): 32 s on 4 vCPUs (AMD EPYC)."]}}